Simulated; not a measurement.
{"formula": "C8H12N2O3", "space_group": "P2_1", "property": "orbital make-up of the electronic states", "method": {"name": "r²SCAN+rVV10, with Löwdin's projections of the states", "program": "our DFT code", "known_error": "In our tests on 61 crystals, our DFT code and VASP agreed within 0.05 eV on a centre and 1 point on a share nine times in ten, but another choice of orbitals often changes a share by 10 to 60% of itself, and typically moves a centre by 0.1 eV, or by 0.3 for an early metal's d and 0.7 for a metal's p."}, "notes": ["Our DFT code projects the states on free atoms' orbitals, made orthogonal by Löwdin's method, and our own script averages over energy, so counts and shares are approximate.", "A shell's centre is the mean energy of the middle 80% of its filled states, over all its element's atoms, and its marks are the means around their 10% and 90% points. Its count includes its share of the bonds, so a formally empty shell has one too.", "Energies are from the valence-band top, and states are counted down to −12 eV. A shell may have gaps between its marks, so its centre is a mean and needn't be a level. Weight in a distant band can pull a mark far out, and the centre too.", "The shares of the highest filled and the lowest empty state are means over any states that are degenerate with them. Those within 0.3 eV can differ, since a flatter band nearby can outweigh that state.", "The rest of the states lies in shells that aren't named, such as most elements' outer s, or in no orbital, as between the atoms.", "The remaining notes are on the crystal's structure and ground state.", "In a crystal of molecules, the gap in r²SCAN+rVV10 was typically 35 to 45% narrower than by G₀W₀ in our tests."], "caution": "Some of these results are doubtful; see the notes after them.", "structure": {"cell": {"a": 5.102, "b": 9.694, "c": 8.472, "beta": 106.63}, "sites": [["C", "2a", 0.0081, 0, 0.4529], ["C", "2a", 0.0689, 0.0732, 0.3069], ["C", "2a", 0.1112, 0.825, 0.2797], ["C", "2a", 0.1514, 0.8607, 0.4604], ["C", "2a", 0.2008, 0.9824, 0.0708], ["C", "2a", 0.2674, 0.8529, 0.9883], ["C", "2a", 0.322, 0.7271, 0.2491], ["C", "2a", 0.4562, 0.8849, 0.8842], ["H", "2a", 0.0894, 0.2765, 0.7731], ["H", "2a", 0.0624, 0.7846, 0.524], ["H", "2a", 0.1067, 0.6349, 0.7599], ["H", "2a", 0.0913, 0.0587, 0.5663], ["H", "2a", 0.0703, 0.8139, 0.9098], ["H", "2a", 0.2506, 0.1388, 0.3446], ["H", "2a", 0.3343, 0.5412, 0.501], ["H", "2a", 0.3696, 0.8707, 0.5222], ["H", "2a", 0.3632, 0.9595, 0.789], ["H", "2a", 0.3522, 0.4288, 0.0393], ["H", "2a", 0.4777, 0.18, 0.9197], ["H", "2a", 0.5037, 0.7911, 0.8269], ["O", "2a", 0.2161, 0.0993, 0.015], ["O", "2a", 0.2777, 0.4804, 0.5775], ["O", "2a", 0.4198, 0.6329, 0.3468], ["N", "2a", 0.1168, 0.9606, 0.2037], ["N", "2a", 0.391, 0.748, 0.1106]], "relaxed_in": "r²SCAN+rVV10", "starting_structure": "a measured one from the Crystallography Open Database"}, "values": {"filled_shells": {"C 2p": {"electrons_per_atom": 2.6, "centre_eV": -5.16, "lower_mark_eV": -9.2, "upper_mark_eV": -2.4}, "H 1s": {"electrons_per_atom": 0.7, "centre_eV": -5.43, "lower_mark_eV": -10.3, "upper_mark_eV": -2.2}, "O 2p": {"electrons_per_atom": 4.7, "centre_eV": -2.97, "lower_mark_eV": -7.1, "upper_mark_eV": -0.4}, "N 2p": {"electrons_per_atom": 3.6, "centre_eV": -5.09, "lower_mark_eV": -10.2, "upper_mark_eV": -0.3}}, "shares_within_0.3_eV_of_the_valence_band_top_percent": {"O 2p": 45, "N 2p": 31, "C 2p": 13, "H 1s": 9, "the rest": 3}, "shares_within_0.3_eV_of_the_conduction_band_bottom_percent": {"C 2p": 47, "O 2p": 18, "N 2p": 13, "H 1s": 12, "the rest": 10}, "shares_of_the_highest_filled_state_percent": {"O 2p": 43, "N 2p": 35, "C 2p": 12, "H 1s": 7, "the rest": 3}, "shares_of_the_lowest_empty_state_percent": {"C 2p": 46, "O 2p": 17, "H 1s": 17, "N 2p": 10, "the rest": 10}}, "ground_state": {"method": "r²SCAN+rVV10", "program": "our DFT code", "energy_above_hull_meV_per_atom": 151, "magnetic_order": "none"}, "notes_on_the_results": {"notes": ["What a shell has below the lowest energy that is counted, as in the 2s bands of N, O and F, is left out, so its count can be short. That limit may run through a band here, so the marks and centres of H 1s and N 2p may depend on it.", "The remaining notes are on the crystal's structure and ground state.", "Its volume ends 7% smaller than in the measured structure from which it began. The calculation leaves out thermal and zero-point expansion."]}, "run_times": {"this_property": ["Our DFT code, r²SCAN+rVV10 single point with density of states (50 atoms, 45 k-points, 504-point k-mesh for the density of states): 3.8 min on 16 vCPUs (Intel Xeon)."]}}